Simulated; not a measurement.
{"formula": "TlIF6", "space_group": "R-3m", "property": "refractive index and optical absorption", "method": {"name": "r²SCAN with spin–orbit coupling, by independent particles, with the shift that would give HSE06's gap without the coupling, and without excitons, local fields or phonons", "program": "dft", "known_error": "In our tests it missed 15 measured gaps of compounds of Tl, Pb or Bi by 0.4 eV on average, mostly too low, and eight refractive indices were 4% too high."}, "notes": ["Each transition is smeared by 0.1 eV, which limits how well an onset is placed.", "The remaining notes are on the crystal's structure and ground state.", "The gap of a halide in r²SCAN is typically 25 to 35% too narrow, by our tests.", "With spin–orbit coupling a gap in r²SCAN is usually too narrow, so it needn't be nearer the real one than the gap without."], "structure": {"cell": {"a": 7.87, "c": 7.913}, "sites": [["Tl", "3a", 0, 0, 0], ["I", "3b", 0, 0, 0.5], ["F", "18h", 0.1175, 0.8825, 0.6509]], "relaxed_in": "r²SCAN", "starting_structure": "a calculated one, made by putting other elements into a structure from the Materials Project or the Crystallography Open Database and relaxing it with the learned potential PET-OMat"}, "values": {"refractive_index_at_long_wavelengths": 1.79, "electronic_permittivity": 3.19, "refractive_index_at_589_nm": 1.84, "refractive_index_at_589_nm_by_polarisation": {"across c": 1.84, "along c": 1.83}, "birefringence_at_long_wavelengths": 0.008, "birefringence_at_589_nm": 0.018, "abbe_number": 20, "onset_of_direct_absorption_at_1_per_μm_eV": 4.34, "onset_above_band_gap_eV": 0.25, "onset_of_direct_absorption_at_10_per_μm_eV": 4.41, "direct_absorption_at_589_nm_per_μm": 0, "efficiency_of_an_ideal_solar_cell_0.5_μm_thick_by_direct_absorption_percent": 0.0}, "ground_state": {"method": "r²SCAN", "program": "dft", "energy_above_hull_meV_per_atom": 61, "magnetic_order": "none"}, "notes_on_the_results": {"notes": ["Every transition is moved up by 0.79 eV, which without the coupling would make the least direct gap 4.82 eV, as in HSE06. The coupling narrows r²SCAN's least direct gap by 0.49 eV, to 3.55 eV, which the shift makes 4.34 eV. It narrows r²SCAN's band gap by 0.34 eV, and the same change turns the 4.43 eV in HSE06 into 4.09 eV.", "All polarisations reach 1 per μm together, at 4.34 eV.", "Up to 11 eV, the mean ε₂, smoothed by 0.1 eV, has 5 peaks, of which the lowest in energy and the most prominent are 3.5 at 4.8 eV, 4.9 at 5.8 eV, 4.1 at 8.6 eV and 4.9 at 9.3 eV.", "Without the coupling, by the same functional and shift, absorption would reach 1 per μm at 4.82 eV, which is 0.39 eV above its band gap of 4.43 eV; the spread between polarisations would be 0.11 eV; the index at 589 nm would be 1.82; the Abbe number would be 22.1; a film's efficiency would be 0.0%."]}, "run_times": {"this_property": ["r²SCAN single point, 2 runs (8 atoms): 8 s (80 k-points) and 10 s (7×7×7 k-mesh) on 4 vCPUs (Intel Xeon).", "HSE06 single point with band energies (8 atoms, 54 k-points, bands at 3 k-points): 8 s on 16 vCPUs (Intel Xeon).", "r²SCAN+SOC single point with band energies (8 atoms, 80 k-points, with a search for the band edges over many further k-points): 7 s on 16 vCPUs (Intel Xeon).", "r²SCAN+SOC single point with independent-particle optics (8 atoms, 5×5×5 k-mesh, 25×25×25 k-mesh for the optics, 130 bands): 8.2 min on 16 vCPUs (Intel Xeon).", "r²SCAN single point with independent-particle optics (8 atoms, 5×5×5 k-mesh, 25×25×25 k-mesh for the optics, 65 bands): 87 s on 16 vCPUs (Intel Xeon).", "r²SCAN single point with independent-particle optics (8 atoms, 128 k-points, 65 bands, k·p interpolation between the k-points): 30 s on 4 vCPUs (Intel Xeon).", "Together these used 2.7 vCPU-hours."]}}